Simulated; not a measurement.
{"formula": "CaSe", "space_group": "Fm-3m", "property": "refractive index and optical absorption", "method": {"name": "r²SCAN+rVV10 by independent particles, moved to HSE06's gap, without excitons, local fields, phonons or spin–orbit coupling", "program": "dft", "known_error": "In our tests on 54 crystals with direct gaps over 1.2 eV, it missed the refractive index measured below the gap by 3% on average, while Abbe numbers were about a quarter too high, and absorption near the edge was often only half the measured."}, "notes": ["The onsets share the error of HSE06's gap. In our tests on 150 semiconductors to which it gave 1 to 4 eV, HSE06 missed the measured gap by 0.3 eV on average, and was up to about 1 eV too narrow in ionic ones.", "The remaining notes are on the crystal's structure and ground state.", "The gap in r²SCAN+rVV10 is typically 20 to 30% too narrow, by our tests."], "caution": "Some of these results are doubtful; see the notes after them.", "structure": {"cell": {"a": 5.909}, "sites": [["Ca", "4a", 0, 0, 0], ["Se", "4b", 0.5, 0.5, 0.5]], "relaxed_in": "r²SCAN+rVV10", "starting_structure": "a measured one from the Crystallography Open Database"}, "values": {"refractive_index_at_long_wavelengths": 2.24, "electronic_permittivity": 5.0, "refractive_index_at_589_nm": 2.34, "abbe_number": 16, "onset_of_direct_absorption_at_1_per_μm_eV": 4.01, "onset_above_band_gap_eV": 1.05, "onset_of_direct_absorption_at_10_per_μm_eV": 4.09, "direct_absorption_at_589_nm_per_μm": 0, "efficiency_of_an_ideal_solar_cell_0.5_μm_thick_by_direct_absorption_percent": 0.0}, "measured": ["Measured: electronic permittivity 5.1 (rock-salt).", "Measured: refractive index 2.274 (B1, at 589 nm).", "Measured: refractive index 2.292 (at 555 nm)."], "ground_state": {"method": "r²SCAN+rVV10", "program": "dft", "energy_above_hull_meV_per_atom": 0, "magnetic_order": "none"}, "notes_on_the_results": {"notes": ["Every transition is moved up by 0.60 eV, which makes the least direct gap 4.01 eV, as in HSE06. The band gap in HSE06 is 2.96 eV, and without phonons nothing is absorbed between the two.", "The transition across r²SCAN+rVV10's least direct gap, at X, is allowed: its Kane energy 2|p|²/m is 5.2 eV, as a mean over polarisations. That is summed over the 2 transitions within about 0.03 eV of the lowest.", "Up to 11 eV, the mean ε₂, smoothed, has a peak of 8.4 at 6.8 eV.", "Sunlight (AM1.5G) offers 2.1 mA/cm² above the band gap of 2.96 eV, of which a film 500 nm thick on a mirror, with no reflection at its front, absorbs 0.0. With only the radiative loss of a perfect absorber with that gap, a film's efficiency would be 0.0%. That counts only direct absorption. With so indirect a gap a real film also absorbs with a phonon's help, as silicon does, and could be far more efficient.", "Spin–orbit coupling, which is left out, narrows the least direct gap by 0.12 eV, and may move the onsets by as much."]}, "run_times": {"this_property": ["HSE06 single point (2 atoms, 6×6×6 k-mesh): 3 s on 16 vCPUs (AMD EPYC).", "r²SCAN+rVV10 single point with independent-particle optics, 2 runs (2 atoms, 7×7×7 k-mesh): 3 s (1 k-point for the optics, 10 empty bands) and 6 s (16 empty bands) on 4 vCPUs (AMD EPYC).", "Together these used 84 vCPU-seconds."]}}